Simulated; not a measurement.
{"formula": "Bi25GaO39", "space_group": "P1", "property": "point defect", "of": {"defect": "interstitial Ga"}, "method": {"name": "HSE06 supercell at one k-point, with the atoms held where r²SCAN left them after a search in PBEsol, and corrected for its size", "program": "VASP 6.6.1, with our DFT code for the band gap and the permittivities, and pydefect 0.10.1 for the correction"}, "notes": ["Charges from +3 to +1 were calculated, in a supercell of 130 atoms whose images lie 10.2 Å apart. There, at one mean-value k-point, away from Γ, VASP relaxed eight defect structures with PBEsol, and then, with r²SCAN, the best at each charge that the defect held. A relaxation stops, often at its first step in the second functional, once it is predicted to gain under 4 meV more in the first or 8 meV in the second, and that gain is counted. One that runs out of steps may have up to 50 meV left. The size correction (after Kumagai and Oba) uses a static permittivity of 38 to 48 by axis.", "But for a few atoms, the crystal's cell is nearly 2 copies of a smaller one. The smaller cell's bands and phonon branches are folded into this one's zone, so a gap may be direct, or a state or mode lie at Γ, only by that folding.", "Only its likeliest places were calculated, so a lower one may have been missed. Only the nearest neighbours are listed, so longer bonds may be left out.", "In such a compound of Bi, HSE06's gap may be too wide as well as too narrow, and the levels' depths err with it.", "The remaining notes are on the crystal's structure and ground state.", "With spin–orbit coupling a gap in r²SCAN is usually too narrow, so it needn't be nearer the real one than the gap without."], "caution": "Some of these results are doubtful; see the notes after them.", "structure": {"cell": {"a": 8.879, "b": 8.917, "c": 14.404, "alpha": 90.49, "beta": 90.35, "gamma": 109.78}, "sites": [["Bi", "1a", 0, 0, 0], ["Bi", "1a", -0.0093, 0.3274, 0.5182], ["Bi", "1a", 0.0312, 0.6745, 0.6737], ["Bi", "1a", 0.094, 0.6238, 0.9245], ["Bi", "1a", 0.1637, 0.8296, 0.1884], ["Bi", "1a", 0.2048, 0.1954, 0.3286], ["Bi", "1a", 0.2458, 0.0747, 0.5759], ["Bi", "1a", 0.2575, 0.734, 0.435], ["Bi", "1a", 0.2844, 0.4213, 0.7579], ["Bi", "1a", 0.3459, 0.0473, 0.8391], ["Bi", "1a", 0.3502, 0.3806, 0.0089], ["Bi", "1a", 0.4443, 0.594, 0.237], ["Bi", "1a", 0.4908, 0.8289, 0.6709], ["Bi", "1a", 0.4948, 0.4823, 0.5016], ["Bi", "1a", 0.5032, 0.8379, 0.0175], ["Bi", "1a", 0.5411, 0.1866, 0.167], ["Bi", "1a", 0.593, 0.1214, 0.4161], ["Bi", "1a", 0.6543, 0.3284, 0.6891], ["Bi", "1a", 0.7102, 0.6765, 0.8521], ["Bi", "1a", 0.7547, 0.257, 0.9379], ["Bi", "1a", 0.7982, 0.9295, 0.247], ["Bi", "1a", 0.8206, 0.867, 0.5095], ["Bi", "1a", 0.8438, 0.5477, 0.3373], ["Bi", "1a", 0.9154, 0.0828, 0.7451], ["Bi", "1a", 0.9961, 0.3606, 0.1574], ["Ga", "1a", 0.7668, 0.6047, 0.0902], ["O", "1a", 0.0086, 0.1058, 0.2107], ["O", "1a", 0.0166, 0.6088, 0.4567], ["O", "1a", 0.09, 0.3192, 0.0326], ["O", "1a", 0.1558, 1.0021, 0.7067], ["O", "1a", 0.1846, 0.6669, 0.7815], ["O", "1a", 0.1971, 0.1494, 0.9042], ["O", "1a", 0.211, 0.6635, 0.2725], ["O", "1a", 0.2583, 0.7239, 0.5929], ["O", "1a", 0.2652, 0.8326, 0.9738], ["O", "1a", 0.274, 0.3154, 0.5927], ["O", "1a", 0.2945, 0.357, 0.2209], ["O", "1a", 0.3094, 0.035, 0.2794], ["O", "1a", 0.3195, 0.5284, 0.4202], ["O", "1a", 0.3334, 0.5278, 0.9015], ["O", "1a", 0.3853, 0.6059, 0.0924], ["O", "1a", 0.4484, 0.2858, 0.4044], ["O", "1a", 0.4572, 0.2952, 0.7886], ["O", "1a", 0.4773, 0.9274, 0.148], ["O", "1a", 0.4813, 0.0995, 0.604], ["O", "1a", 0.4893, 0.5909, 0.7082], ["O", "1a", 0.52, 0.1123, 0.9623], ["O", "1a", 0.5749, 0.8025, 0.537], ["O", "1a", 0.652, 0.5077, 0.1947], ["O", "1a", 0.6656, 0.5053, 0.9823], ["O", "1a", 0.6897, 0.6434, 0.404], ["O", "1a", 0.688, 0.1842, 0.2799], ["O", "1a", 0.7022, 0.1613, 0.7723], ["O", "1a", 0.7578, 0.3299, 0.4711], ["O", "1a", 0.7689, 0.2241, 0.0926], ["O", "1a", 0.7829, 0.819, 0.0941], ["O", "1a", 0.7695, 0.8501, 0.7222], ["O", "1a", 0.8127, 0.5292, 0.7844], ["O", "1a", 0.8247, 0.0418, 0.919], ["O", "1a", 0.8202, 0.0214, 0.4028], ["O", "1a", 0.8837, 0.0989, 0.5922], ["O", "1a", 0.9582, 0.7959, 0.2854], ["O", "1a", 0.9575, 0.7942, 0.9038], ["O", "1a", 0.9662, 0.4203, 0.6475], ["O", "1a", 0.972, 0.5912, 0.0987]], "relaxed_in": "r²SCAN", "starting_structure": "a calculated one from the Materials Project"}, "values": {"host_band_gap_eV": 3.42, "stable_charges": null, "transition_levels": [{"charges": "+3/+1", "above_valence_band_eV": 2.16, "below_conduction_band_eV": 1.26}, {"charges": "+1/0", "above_valence_band_eV": null, "below_conduction_band_eV": null}]}, "ground_state": {"method": "r²SCAN", "program": "our DFT code", "energy_above_hull_meV_per_atom": 3, "magnetic_order": "none"}, "notes_on_the_results": {"notes": ["VASP then ran HSE06 on three of the defect's structures and on the perfect cell, with the atoms held. Those are the states that were stable in r²SCAN or might become so, and the hybrid hasn't tested any other charge. The valence-band top is the perfect cell's highest level, moved by r²SCAN's step from its k-point to the true top, and the gap of 3.4 eV is HSE06's by our DFT code. These values leave out spin–orbit coupling, which narrows the ground state's gap by 0.26 eV.", "The study in r²SCAN has these doubts. No charge more negative than +1 was calculated. The defect may rearrange again to take more carriers, so which of those are stable isn't known. The hybrid ran only on its structures, so a level beside a charge of 0 isn't settled here either.", "As the Fermi level rises through the gap, the defect's charge seems to go from +3 to +1, then 0. (+3/+1) lies 2.16 eV above the valence-band top and 1.26 eV below the conduction-band bottom. It takes more than one electron at once (negative U), and there the charge +2 lies 0.16 eV higher. (+1/0) isn't settled: at a charge of 0, its electron might trap itself in so polar a crystal, and no distortion that would trap it was calculated. It isn't known whether the defect can turn negative.", "Counting from the valence-band top, the study from r²SCAN's energies, in the same gap, has (+3/+1) at 2.04 eV; (+1/0) not settled. Not all of that study's levels are settled.", "At a charge of +3, it has 4 O at 1.83 to 1.87 Å, and 2 O atoms have moved 0.7 Å towards it. At a charge of +1, it has 3 O at 1.95 to 2.04 Å.", "The remaining notes are on the crystal's structure and ground state.", "The ground state's band edges weren't searched for again with spin–orbit coupling, so its gap with that may be too wide.", "Without spin–orbit coupling, a wide gap in r²SCAN of an oxide of Bi is typically within about 10% of the measured edge of absorption."], "on_the_method": {"known_error": "This sort of defect wasn't checked systematically, but donors' levels deeper than 0.1 eV were 0.3 eV from measured ones on average, and anion vacancies' 0.5 eV."}}, "run_times": {"this_property": ["Our DFT code, r²SCAN single point (65 atoms, 12 k-points): 31 s on 16 vCPUs (AMD EPYC).", "Our DFT code, HSE06 single point with band energies (65 atoms, 6 k-points, bands at 1 k-point): 9.2 min on 32 vCPUs (AMD EPYC).", "Our DFT code, r²SCAN single point with band energies (65 atoms, 18 k-points, bands at 4 k-points): 32 s on 16 vCPUs (AMD EPYC).", "Our DFT code, r²SCAN DFPT Γ-point phonons, permittivity and Born charges with their ground state (65 atoms, 18 k-points, further k-points of its own for the field's response): 2.3 h on 16 vCPUs (AMD EPYC).", "pydefect, finite-size charge corrections, 14 runs: 2 to 4 s each on 4 vCPUs (AMD EPYC), summing to 41 s.", "Its runs, timed or not, include those on the perfect crystal, and the semilocal search for the defect's structures."]}}